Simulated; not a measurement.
{"material": "amorphous Sb₄₈Ge₁₂Te₄₀", "nominal_atomic_percent": {"Ge": 12.0, "Sb": 48.0, "Te": 40.0}, "how_its_cells_were_made": "A learned potential (a NEP) cooled 6 melts of about 100 atoms (starting temperature 1200 K) at 0.7 to 6.3 K/ps, under 0.3 GPa, and another, PET-MAD, annealed them. VASP, in r²SCAN+rVV10 without spin, then relaxed each glass's atoms and volume at 0 K. The melts were cooled under a load, which was chosen to bring six trial glasses near their measured densities. So fast a quench leaves more disorder than a real glass has, and the composition may really crystallise or unmix.", "remarks": ["Some of these results are doubtful; see the notes after them."], "cell": "Number 3 of 5. One cell's values scatter about the glass's.", "atoms_in_the_cell": {"Ge": 12, "Sb": 48, "Te": 40}, "structure": {"method": "A learned potential's quench, last relaxed in r²SCAN+rVV10 by our DFT code.", "cubic_cell_side_angstrom": 14.973, "positions_angstrom": {"Ge": [[14.2, 12.19, 5.32], [1.11, 9.3, 11.53], [9.28, 4.44, 9.94], [9.52, 0.79, 4.01], [9.96, 5.37, 13.46], [3.76, 6.78, 3.08], [12.18, 0.68, 10.89], [10.34, 8.49, 8.2], [8.5, 7.7, 6.53], [12.34, 5.03, 6.99], [10.17, 2.22, 10.79], [14.57, 1.18, 13.75]], "Sb": [[11.2, 11.78, 4.02], [8.68, 11.27, 2.73], [6.1, 1.61, 2.29], [12.28, 13.35, 1.82], [11.26, 5.98, 11.23], [5.31, 9.5, 9.86], [7.11, 7.11, 9.67], [10.84, 1.75, 0.51], [8.77, 4.34, 3.96], [6.83, 10.57, 14.3], [1.7, 5.34, 6.79], [2.08, 10.57, 3.47], [4.97, 13.94, 11.07], [14.08, 4.88, 14.68], [14.09, 1.49, 5.82], [8.85, 8.4, 2.46], [14.4, 11.6, 0.89], [6.07, 6.08, 12.18], [13.33, 9.29, 6.13], [9.18, 2.82, 13.2], [4.24, 8.01, 6.56], [4.4, 0.85, 8.98], [14.18, 8.21, 13.04], [6.39, 3.13, 12.42], [1.04, 3.59, 9.0], [0.3, 5.58, 11.01], [4.86, 9.19, 12.71], [2.51, 0.01, 1.44], [4.96, 10.7, 3.39], [3.33, 6.67, 14.21], [13.32, 2.91, 8.29], [5.29, 10.73, 6.33], [1.8, 1.2, 6.98], [12.92, 5.61, 4.44], [0.22, 6.73, 2.03], [3.38, 14.73, 5.01], [2.66, 11.06, 12.91], [11.02, 8.7, 0.51], [1.92, 7.96, 4.63], [1.25, 8.55, 0.08], [0.89, 13.89, 8.57], [6.6, 2.82, 9.51], [4.19, 3.81, 6.38], [8.55, 0.0, 10.33], [5.39, 13.04, 14.22], [4.88, 13.34, 2.09], [0.89, 9.43, 7.66], [8.73, 11.49, 12.27]], "Te": [[4.72, 4.88, 9.15], [13.33, 13.88, 7.29], [14.34, 2.47, 1.17], [9.77, 4.75, 7.35], [13.13, 9.14, 2.34], [2.96, 1.05, 11.69], [0.34, 4.01, 4.64], [9.46, 8.52, 10.71], [4.43, 1.4, 14.81], [1.75, 4.27, 13.04], [2.65, 4.95, 1.54], [0.95, 13.84, 14.33], [2.58, 7.49, 10.34], [10.82, 13.43, 10.06], [11.28, 5.4, 0.74], [10.5, 7.8, 4.67], [7.5, 2.09, 5.2], [13.03, 3.74, 12.03], [11.25, 2.89, 3.83], [4.93, 8.22, 1.27], [13.31, 10.92, 13.29], [7.25, 4.09, 1.52], [11.5, 10.8, 7.72], [3.03, 12.09, 10.31], [8.77, 14.95, 1.55], [14.63, 10.7, 9.8], [3.57, 2.33, 3.74], [0.08, 0.55, 10.83], [8.04, 10.41, 6.0], [5.65, 14.37, 6.61], [10.25, 11.56, 0.25], [8.1, 14.19, 13.14], [7.14, 11.76, 9.87], [12.83, 7.29, 8.33], [7.98, 6.96, 14.05], [5.59, 6.05, 4.95], [1.84, 11.76, 6.17], [12.1, 14.93, 13.55], [10.09, 13.83, 5.64], [14.73, 13.99, 3.43]]}}, "density": {"method": "The volume that VASP's r²SCAN+rVV10 gave after the learned potential's quench.", "known_error": "It was about 4% under the measured density in 32 chalcogenide glasses and films.", "g_per_cm3": 5.85}, "thermal_conductivity": {"method": "Calculated by the harmonic theory of Allen and Feldman, in r²SCAN+rVV10 without spin, by our plane-wave PAW DFT code. That relaxed the cell's atoms again at its volume, to 0.003 eV/Å, and found its force constants by perturbation theory, at 300 eV and Γ. They were interpolated to 4×4×4 wavevectors. The long-ranged forces of the Born charges are left out in this cell, where the filled and empty levels at that k-point, which may be a defect's, lie within 0.5 eV, and the levels there are smeared by 0.05 eV. A mode's diffusivity sums its couplings to the others by the heat flux, and we gave that sum's delta function a Gaussian's standard deviation of 0.29 meV, which is four spacings of the lower half of the modes. The modes have Bose–Einstein statistics, and the structure is frozen at every temperature. Anharmonicity, the long free paths of sound waves, any electrons' heat and a film's interfaces are left out.", "known_error": "It usually reads low, and it failed its check on changes. For about 35 chalcogenide glasses and films at room temperature, it gave a median of about 0.75 of the measured value, and 0.6 to 1.15 for eight in ten. Most bulk selenides read about 0.7, as did Ge₂Sb₂Te₅, the best-measured film, while one laboratory's films and two Te-rich glasses mostly read high. It followed the changes among bulk Ge–Ga–Se glasses, but among like tellurides it did worse than assuming none. Other temperatures are unchecked, and many such glasses soften or crystallise below 600 K.", "at_300_k_w_per_m_k": 0.143, "along_x_y_and_z_at_300_k_w_per_m_k": [0.145, 0.151, 0.135], "by_temperature_w_per_m_k": {"100 K": 0.135, "150 K": 0.14, "200 K": 0.142, "250 K": 0.143, "300 K": 0.143, "400 K": 0.144, "500 K": 0.144, "600 K": 0.144}}, "notes_on_the_results": {"remarks": ["3 of the 6 melts showed Bragg peaks at first, and ended amorphous only when cooled again, faster.", "1 of the 6 melts ended with crystallites or stacked layers, and is left out."]}, "run_times": ["r²SCAN+rVV10 relaxation, perturbation theory and Allen–Feldman sums in our DFT code (100 atoms): 3,054 s on 16 vCPUs (AMD EPYC)."]}